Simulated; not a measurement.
{"formula": "Ti3GeC2", "space_group": "P6_3/mmc", "property": "core-level shift in X-ray photoemission", "of": {"line": "Ge 3d", "reference": "germanium, in space group 227"}, "method": {"name": "r²SCAN without spin–orbit coupling, with a core electron lifted to the Fermi level on one atom in a supercell of 108 atoms, and the valence electrons relaxed (ΔSCF). Our own script subtracts the reference crystal's result", "program": "VASP 6.6.1, with our DFT code and pydefect 0.10.1 for a charged supercell's images", "known_error": "In our tests on 43 lines of metals it missed the measured shifts by 0.3 eV on average, and Pd's and Pt's in intermetallics were about 0.6 too high."}, "notes": ["The reference is counted from its valence band's top, so the shift is higher than it would be from its Fermi level, by up to its gap. The reference's hole is corrected for its periodic images, and that is subtracted with it.", "A positive shift is a higher binding energy than the reference's. The initial-state part is from the level's depth in the ground state, and the screening part is positive where the hole is screened less well than in the reference. Satellites, vibrations and surfaces are left out.", "The level's depth is from the crystal's own cell, and the screening part from two runs of the supercell with the same settings, with the hole and without. There the hole's atom is a species of its own, and the others may have softer PAW files.", "The reference was calculated at its measured structure."], "structure": {"cell": {"a": 3.09, "c": 17.803}, "sites": [["Ti", "2a", 0, 0, 0], ["Ti", "4f", "1/3", "2/3", 0.1328], ["Ge", "2b", 0, 0, 0.25], ["C", "4f", "1/3", "2/3", 0.572]], "relaxed_in": "r²SCAN", "starting_structure": "a calculated one from the Materials Project"}, "values": {"binding_energy_from_the_fermi_level_eV": 28.85, "binding_energy_shift_eV": -0.51, "initial_state_part_eV": -0.16, "screening_part_eV": -0.34, "counted_from": "the Fermi level", "reference_counted_from": "the valence band's top"}, "ground_state": {"method": "r²SCAN", "program": "our DFT code", "energy_above_hull_meV_per_atom": 0, "magnetic_order": "none"}, "run_times": {"this_property": ["Our DFT code, r²SCAN DFPT permittivity and Born charges with their ground state (2 atoms, 9×9×9 k-mesh, further k-points of its own for the field's response): 6 s on 4 vCPUs (AMD EPYC).", "pydefect, image-charge correction: 3 s on 4 vCPUs (AMD EPYC).", "Its runs, timed or not, include those on its reference."]}}